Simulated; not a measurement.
{"formula": "C3H4BrCdN3S", "space_group": "P2_1/c", "property": "effective masses", "method": {"name": "r²SCAN+rVV10 without spin–orbit coupling or phonons, as the bare bands' conductivity masses, averaged over each edge's carriers at 300 K", "program": "The DFT code and BoltzTraP2 26.3.1", "known_error": "In our tests against HSE06 with spin–orbit coupling, r²SCAN's mean masses were 8% off for the electrons of 12 semiconductors and 13% off for the holes of nine, which were mostly too light."}, "notes": ["A carrier's mass is the harmonic mean over directions.", "The distance to the next band is the least at one k-point, among the states within 0.1 eV of the edge.", "Values are capped at 50 mₑ. A heavier mass is only rough, and the interpolation's noise can make it far too light.", "Coordinates of k are in the reciprocal axes of the conventional cell.", "The remaining notes are on the crystal's structure and ground state.", "Another structure of this formula may hold other molecules, as an isomer does, and then isn't a form of the same compound.", "The gap in r²SCAN+rVV10 is typically 20 to 30% too narrow, by our tests."], "values": {"electron_mass_mₑ": 1.4, "electron_masses_by_direction_mₑ": {"at 5° from the normal to the bc plane": 0.63, "along b": 3.0, "at 5° from c": 4.2}, "electron_density_of_states_mass_mₑ": 2.5, "effective_density_of_conduction_states_at_300_K_per_cm3": 9.7e+19, "conduction_bottom_at": "near k = (0, 0.08, 0)", "distance_to_the_next_conduction_band_eV": 0.13, "hole_mass_mₑ": 2.9, "hole_masses_by_direction_mₑ": {"along b": 1.5, "along c": 2.8, "normal to the bc plane": "over 50"}, "hole_density_of_states_mass_mₑ": 5.4, "effective_density_of_valence_states_at_300_K_per_cm3": 3.1e+20, "valence_top_at": "near k = (0.42, 0.09, −0.02)", "distance_to_the_next_valence_band_eV": 0.0}, "structure": {"cell": {"a": 11.546, "b": 6.899, "c": 9.78, "beta": 115.22}, "sites": [["Cd", "4e", 0.1191, 0.2422, 0.0263], ["C", "4e", 0.1489, 0.6736, 0.7095], ["C", "4e", 0.286, 0.5954, 0.2426], ["C", "4e", 0.3707, 0.6218, 0.9167], ["N", "4e", 0.0917, 0.6874, 0.1098], ["N", "4e", 0.1781, 0.5424, 0.1311], ["N", "4e", 0.2725, 0.7287, 0.7949], ["H", "4e", 0.3333, 0.4788, 0.9227], ["H", "4e", 0.3736, 0.5125, 0.2871], ["H", "4e", 0.3966, 0.6998, 1.0228], ["H", "4e", 0.4538, 0.6087, 0.8923], ["S", "4e", 0.0694, 0.032, 0.2209], ["Br", "4e", 0.3444, 0.1151, 0.0766]], "relaxed_in": "r²SCAN+rVV10", "starting_structure": "a measured one from the Crystallography Open Database"}, "ground_state": {"method": "r²SCAN+rVV10", "program": "dft", "energy_above_hull_meV_per_atom": 236, "magnetic_order": "none"}, "notes_on_the_results": {"notes": ["The valence band comes within 0.02 eV of its top at a point near k = (0, 0.08, 0) too.", "Holes, whose edge lies at a point near k = (0.42, 0.09, −0.02): 1.48 mₑ along b, 2.77 along c and 77 normal to the bc plane, with a harmonic mean of 2.85. Their band comes within 0.02 eV of that edge at a point near k = (0, 0.08, 0), where the gap counts as direct. Their density-of-states mass, with all bands and valleys, is 5.39 mₑ. At the edge's own wavevector, the next band lies 0.12 eV lower. Among the states within 0.1 eV of the edge, that vertical distance falls to zero.", "The remaining notes are on the crystal's structure and ground state.", "Its volume ends 6% smaller than in the measured structure from which it began. The calculation leaves out thermal and zero-point expansion.", "Another structure of this formula, in space group Pbcn, lies 6 meV per atom below the crystal."]}, "run_times": {"this_property": ["r²SCAN+rVV10 single point with band energies, 7 runs (52 atoms, 18 k-points): from 11 s (bands at 2 k-points) to 77 s (bands at 320 k-points) on 16 vCPUs (AMD EPYC), summing to 5.8 min.", "BoltzTraP2, band interpolation and Boltzmann transport (52 atoms, 8 bands, 573 irreducible k-points): 15 s on 4 vCPUs (AMD EPYC).", "Together these used 93 vCPU-minutes."]}}